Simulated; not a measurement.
{"formula": "(C2H5N4)(NO3)", "space_group": "Cc", "property": "orbital make-up of the electronic states", "method": {"name": "r²SCAN+rVV10, with Löwdin's projections of the states", "program": "our DFT code", "known_error": "In our tests on 61 crystals, our DFT code and VASP agreed within 0.05 eV on a centre and 1 point on a share nine times in ten, but another choice of orbitals often changes a share by 10 to 60% of itself, and typically moves a centre by 0.1 eV, or by 0.3 for an early metal's d and 0.7 for a metal's p."}, "notes": ["Our DFT code projects the states on free atoms' orbitals, made orthogonal by Löwdin's method, and our own script averages over energy, so counts and shares are approximate.", "A shell's centre is the mean energy of the middle 80% of its filled states, over all its element's atoms, and its marks are the means around their 10% and 90% points. Its count includes its share of the bonds, so a formally empty shell has one too.", "Energies are from the valence-band top, and states are counted down to −12 eV. A shell may have gaps between its marks, so its centre is a mean and needn't be a level. Weight in a distant band can pull a mark far out, and the centre too.", "The shares of the highest filled and the lowest empty state are means over any states that are degenerate with them. Those within 0.3 eV can differ, since a flatter band nearby can outweigh that state.", "The rest of the states lies in shells that aren't named, such as most elements' outer s, or in no orbital, as between the atoms.", "The remaining notes are on the crystal's structure and ground state.", "In a crystal of molecules, the gap in r²SCAN+rVV10 was typically 35 to 45% narrower than by G₀W₀ in our tests."], "caution": "Some of these results are doubtful; see the notes after them.", "structure": {"cell": {"a": 9.526, "b": 5.01, "c": 11.626, "beta": 97.23}, "sites": [["C", "4a", 0, 0.1442, 0], ["C", "4a", 0.1917, 0.1788, 0.9176], ["H", "4a", 0.05, 0.4863, 0.1042], ["H", "4a", 0.109, 0.2516, 0.315], ["H", "4a", 0.2683, 0.1394, 0.8591], ["H", "4a", 0.3981, 0.419, 0.5218], ["H", "4a", 0.4518, 0.3916, 0.7864], ["O", "4a", 0.3012, 0.3041, 0.2653], ["O", "4a", 0.3134, 0.0664, 0.6692], ["O", "4a", 0.4904, 0.212, 0.1876], ["N", "4a", 0.023, 0.185, 0.3512], ["N", "4a", 0.0708, 0.0338, 0.9196], ["N", "4a", 0.0776, 0.3461, 0.0437], ["N", "4a", 0.1982, 0.3705, 0.9943], ["N", "4a", 0.3667, 0.1476, 0.2069]], "relaxed_in": "r²SCAN+rVV10", "starting_structure": "a measured one from the Crystallography Open Database"}, "values": {"filled_shells": {"C 2p": {"electrons_per_atom": 2.5, "centre_eV": -5.77, "lower_mark_eV": -10.8, "upper_mark_eV": -1.3}, "H 1s": {"electrons_per_atom": 0.6, "centre_eV": -7.42, "lower_mark_eV": -11.0, "upper_mark_eV": -5.0}, "O 2p": {"electrons_per_atom": 4.5, "centre_eV": -2.92, "lower_mark_eV": -8.1, "upper_mark_eV": -0.3}, "N 2p": {"electrons_per_atom": 3.1, "centre_eV": -5.69, "lower_mark_eV": -10.5, "upper_mark_eV": -1.1}}, "shares_within_0.3_eV_of_the_valence_band_top_percent": {"O 2p": 92, "N 2p": 6, "the rest": 1}, "shares_within_0.3_eV_of_the_conduction_band_bottom_percent": {"O 2p": 50, "N 2p": 39, "C 2p": 5, "H 1s": 1, "the rest": 5}, "shares_of_the_highest_filled_state_percent": {"O 2p": 84, "N 2p": 13, "C 2p": 1, "the rest": 2}, "shares_of_the_lowest_empty_state_percent": {"O 2p": 53, "N 2p": 38, "C 2p": 3, "H 1s": 1, "the rest": 6}}, "ground_state": {"method": "r²SCAN+rVV10", "program": "our DFT code", "energy_above_hull_meV_per_atom": 498, "magnetic_order": "none"}, "notes_on_the_results": {"notes": ["What a shell has below the lowest energy that is counted, as in the 2s bands of N, O and F, is left out, so its count can be short. That limit may run through a band here, so the marks and centres of C 2p, H 1s and N 2p may depend on it.", "The remaining notes are on the crystal's structure and ground state.", "Its volume ends 8% smaller than in the measured structure from which it began. The calculation leaves out thermal and zero-point expansion."]}, "run_times": {"this_property": ["Our DFT code, r²SCAN+rVV10 single point with density of states (30 atoms, 108 k-points, 845-point k-mesh for the density of states): 71 s on 16 vCPUs (AMD EPYC)."]}}